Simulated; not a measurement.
{"formula": "Mn2WGa", "space_group": "Fm-3m", "property": "Bader charges", "method": {"name": "r²SCAN, with Bader's analysis of the density", "program": "our DFT code", "known_error": "In our tests on over 100 crystals, our DFT code's and VASP's mean charges of an element differed by 0.01 e in the median, and by about 0.3 e at most, in perchlorates, where our DFT code's match a calculation with all the electrons."}, "notes": ["A Bader charge is not an oxidation state: in a salt it's usually smaller, and in an alloy it also counts how the atoms share the space.", "Our own script averages the atoms' charges, and gives any maximum of the density on a bond between two like atoms of a non-metal or metalloid to those atoms.", "Electrons between the atoms, as in an electride, count as an atom's unless the density has a maximum there.", "The values leave out spin–orbit coupling.", "The remaining notes are on the crystal's structure and ground state.", "The magnetic orders were compared without spin–orbit coupling, which is strong on W, and can change which is lowest.", "r²SCAN can give a metal moments that are too large, or that the real one lacks, and can choose the wrong order.", "r²SCAN's large moments on Mn made several metals' volumes over 5% too large in our tests."], "structure": {"cell": {"a": 6.098}, "sites": [["Mn", "8c", 0.25, 0.25, 0.25], ["W", "4a", 0, 0, 0], ["Ga", "4b", 0.5, 0.5, 0.5]], "relaxed_in": "r²SCAN", "starting_structure": "a calculated one from the Open Quantum Materials Database"}, "values": {"mean_charges_e": {"Mn": 0.27, "W": -0.28, "Ga": -0.27}, "mean_basin_volumes_Å3": {"Mn": 11.8, "W": 18.5, "Ga": 14.6}}, "ground_state": {"method": "r²SCAN", "program": "our DFT code", "energy_above_hull_meV_per_atom": 154, "magnetic_order": "ferrimagnetic"}, "run_times": {"this_property": ["Our DFT code, r²SCAN single point with Bader charges (4 atoms, 16×16×16 k-mesh, spin-polarised): 31 s on 4 vCPUs (AMD EPYC)."]}}